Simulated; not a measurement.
{"series": "Ions by the loss of tBu from AlHₙ(tBu), in the gas", "what_changes": "the number of H ligands, n", "about": "These values are gathered from the members' own records, and the series may have further members that aren't given here. A pair of members is compared in the methods that have both. The methods disagree on it if two put it in opposite orders, each by more than any stated margin, and it's otherwise too close to tell if one is within that margin. Signs are counted likewise. A percentage is null where the mean size is within the margin. Agreement between methods doesn't show that they're right.", "quantities": [{"quantity": "the threshold at 0 K of dissociative attachment, with the electron on what is lost, in eV", "methods_and_checks": ["A threshold is the least energy that an electron has to bring for the parts at rest, with no barrier or resonance calculated, and a negative one means that the step gives out energy. Single points in PySCF, in a triple-zeta basis with diffuse functions (quadruple zeta for CCSD(T)), on ωB97X-D3(BJ) structures, with a shared spin–orbit shift and, unless the value is vertical, zero-point energy. A member may never have been made. Each ion has the lowest form that any start reached. Other isomers weren't searched for, and may lie lower. Thresholds of attachment aren't checked against measurements."], "members": [{"member": "e⁻ + Al(tBu) → Al + tBu⁻", "ωB97M-V": 2.65, "PBE0-D3(BJ)": 2.54, "r²SCAN-D4": 2.37, "B2GP-PLYP-D3(BJ)": 2.58, "CCSD(T)": 2.52}, {"member": "e⁻ + AlH(tBu) → AlH + tBu⁻", "ωB97M-V": 1.41, "PBE0-D3(BJ)": 1.69, "r²SCAN-D4": 1.7, "B2GP-PLYP-D3(BJ)": 1.57, "CCSD(T)": 1.42}, {"member": "e⁻ + AlH2(tBu) → AlH2 + tBu⁻", "ωB97M-V": 3.11, "PBE0-D3(BJ)": 2.92, "r²SCAN-D4": 2.77, "B2GP-PLYP-D3(BJ)": 3.0, "CCSD(T)": 2.96}], "agreement": {"margin": 0.05, "all methods": {"on_each_member's_sign": {"agree": 3, "disagree": 0}, "on_each_pair's_order": {"agree": 3, "disagree": 0}}, "PBE0-D3(BJ) against ωB97M-V": {"on_each_member's_sign": {"agree": 3, "disagree": 0}, "on_each_pair's_order": {"agree": 3, "disagree": 0}, "mean_difference": -0.00667, "mean_absolute_difference_as_percent_of_the_mean_size": 8.1, "mean_absolute_difference_in_changes_between_members_as_percent_of_their_mean_size": 27.6}, "r²SCAN-D4 against ωB97M-V": {"on_each_member's_sign": {"agree": 3, "disagree": 0}, "on_each_pair's_order": {"agree": 3, "disagree": 0}, "mean_difference": -0.11, "mean_absolute_difference_as_percent_of_the_mean_size": 12.7, "mean_absolute_difference_in_changes_between_members_as_percent_of_their_mean_size": 37.1}, "B2GP-PLYP-D3(BJ) against ωB97M-V": {"on_each_member's_sign": {"agree": 3, "disagree": 0}, "on_each_pair's_order": {"agree": 3, "disagree": 0}, "mean_difference": -0.00667, "mean_absolute_difference_as_percent_of_the_mean_size": 4.7, "mean_absolute_difference_in_changes_between_members_as_percent_of_their_mean_size": 15.9}, "CCSD(T) against ωB97M-V": {"on_each_member's_sign": {"agree": 3, "disagree": 0}, "on_each_pair's_order": {"agree": 3, "disagree": 0}, "mean_difference": -0.09, "mean_absolute_difference_as_percent_of_the_mean_size": 4.0, "mean_absolute_difference_in_changes_between_members_as_percent_of_their_mean_size": 9.4}}}, {"quantity": "the threshold at 0 K of dissociative ionisation, in eV", "methods_and_checks": ["A threshold is the least energy that an electron has to bring for the parts at rest, with no barrier or resonance calculated, and a negative one means that the step gives out energy. Single points in PySCF, in a triple-zeta basis with diffuse functions (quadruple zeta for CCSD(T)), on ωB97X-D3(BJ) structures, with a shared spin–orbit shift and, unless the value is vertical, zero-point energy. A member may never have been made. Each ion has the lowest form that any start reached. Other isomers weren't searched for, and may lie lower. The check that follows covers only the members that are marked as within it. On 16 measured thresholds of dissociative ionisation (of halomethanes, three hydrides and three carbonyls), ωB97M-V is off by a mean of 0.25 eV (2.1%), which passes the limit of 3% that was set beforehand, as do its trends."], "members": [{"member": "e⁻ + Al(tBu) → Al⁺ + tBu + 2 e⁻", "ωB97M-V": 8.17, "PBE0-D3(BJ)": 8.38, "r²SCAN-D4": 8.3, "B2GP-PLYP-D3(BJ)": 8.32, "CCSD(T)": 8.47}, {"member": "e⁻ + AlH(tBu) → AlH⁺ + tBu + 2 e⁻", "ωB97M-V": 9.47, "PBE0-D3(BJ)": 9.57, "r²SCAN-D4": 9.48, "B2GP-PLYP-D3(BJ)": 9.54, "CCSD(T)": 9.7}, {"member": "e⁻ + AlH2(tBu) → AlH2⁺ + tBu + 2 e⁻", "ωB97M-V": 9.94, "PBE0-D3(BJ)": 9.9, "r²SCAN-D4": 9.83, "B2GP-PLYP-D3(BJ)": 9.92, "CCSD(T)": 10.05}], "agreement": {"margin": 0.05, "all methods": {"on_each_member's_sign": {"agree": 3, "disagree": 0}, "on_each_pair's_order": {"agree": 3, "disagree": 0}}, "PBE0-D3(BJ) against ωB97M-V": {"on_each_member's_sign": {"agree": 3, "disagree": 0}, "on_each_pair's_order": {"agree": 3, "disagree": 0}, "mean_difference": 0.09, "mean_absolute_difference_as_percent_of_the_mean_size": 1.3, "mean_absolute_difference_in_changes_between_members_as_percent_of_their_mean_size": 14.1}, "r²SCAN-D4 against ωB97M-V": {"on_each_member's_sign": {"agree": 3, "disagree": 0}, "on_each_pair's_order": {"agree": 3, "disagree": 0}, "mean_difference": 0.01, "mean_absolute_difference_as_percent_of_the_mean_size": 0.9, "mean_absolute_difference_in_changes_between_members_as_percent_of_their_mean_size": 13.6}, "B2GP-PLYP-D3(BJ) against ωB97M-V": {"on_each_member's_sign": {"agree": 3, "disagree": 0}, "on_each_pair's_order": {"agree": 3, "disagree": 0}, "mean_difference": 0.0667, "mean_absolute_difference_as_percent_of_the_mean_size": 0.9, "mean_absolute_difference_in_changes_between_members_as_percent_of_their_mean_size": 9.6}, "CCSD(T) against ωB97M-V": {"on_each_member's_sign": {"agree": 3, "disagree": 0}, "on_each_pair's_order": {"agree": 3, "disagree": 0}, "mean_difference": 0.213, "mean_absolute_difference_as_percent_of_the_mean_size": 2.3, "mean_absolute_difference_in_changes_between_members_as_percent_of_their_mean_size": 10.7}}}, {"quantity": "the threshold at 0 K of dissociative attachment, with the electron on what remains, in eV", "methods_and_checks": ["A threshold is the least energy that an electron has to bring for the parts at rest, with no barrier or resonance calculated, and a negative one means that the step gives out energy. Single points in PySCF, in a triple-zeta basis with diffuse functions (quadruple zeta for CCSD(T)), on ωB97X-D3(BJ) structures, with a shared spin–orbit shift and, unless the value is vertical, zero-point energy. A member may never have been made. Each ion has the lowest form that any start reached. Other isomers weren't searched for, and may lie lower. Thresholds of attachment aren't checked against measurements."], "members": [{"member": "e⁻ + Al(tBu) → Al⁻ + tBu", "ωB97M-V": 2.19, "PBE0-D3(BJ)": 1.79, "r²SCAN-D4": 1.56, "B2GP-PLYP-D3(BJ)": 2.13, "CCSD(T)": 2.07}, {"member": "e⁻ + AlH(tBu) → AlH⁻ + tBu", "ωB97M-V": 1.22, "PBE0-D3(BJ)": 1.12, "r²SCAN-D4": 1.05, "B2GP-PLYP-D3(BJ)": 1.31, "CCSD(T)": 1.21}, {"member": "e⁻ + AlH2(tBu) → AlH2⁻ + tBu", "ωB97M-V": 1.86, "PBE0-D3(BJ)": 1.69, "r²SCAN-D4": 1.61, "B2GP-PLYP-D3(BJ)": 1.93, "CCSD(T)": 1.83}], "agreement": {"margin": 0.05, "all methods": {"on_each_member's_sign": {"agree": 3, "disagree": 0}, "on_each_pair's_order": {"agree": 2, "disagree": 0, "too_close_to_tell": 1}}, "PBE0-D3(BJ) against ωB97M-V": {"on_each_member's_sign": {"agree": 3, "disagree": 0}, "on_each_pair's_order": {"agree": 3, "disagree": 0}, "mean_difference": -0.223, "mean_absolute_difference_as_percent_of_the_mean_size": 12.7, "mean_absolute_difference_in_changes_between_members_as_percent_of_their_mean_size": 30.9}, "r²SCAN-D4 against ωB97M-V": {"on_each_member's_sign": {"agree": 3, "disagree": 0}, "on_each_pair's_order": {"agree": 2, "disagree": 0, "too_close_to_tell": 1}, "mean_difference": -0.35, "mean_absolute_difference_as_percent_of_the_mean_size": 19.9, "mean_absolute_difference_in_changes_between_members_as_percent_of_their_mean_size": 47.4}, "B2GP-PLYP-D3(BJ) against ωB97M-V": {"on_each_member's_sign": {"agree": 3, "disagree": 0}, "on_each_pair's_order": {"agree": 3, "disagree": 0}, "mean_difference": 0.0333, "mean_absolute_difference_as_percent_of_the_mean_size": 4.2, "mean_absolute_difference_in_changes_between_members_as_percent_of_their_mean_size": 15.5}, "CCSD(T) against ωB97M-V": {"on_each_member's_sign": {"agree": 3, "disagree": 0}, "on_each_pair's_order": {"agree": 3, "disagree": 0}, "mean_difference": -0.0533, "mean_absolute_difference_as_percent_of_the_mean_size": 3.0, "mean_absolute_difference_in_changes_between_members_as_percent_of_their_mean_size": 11.3}}}]}